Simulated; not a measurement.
{"formula": "Ta4MoOSe9", "space_group": "R3m", "property": "plasma frequency and Fermi velocity", "method": {"name": "r²SCAN+rVV10", "program": "The DFT code and BoltzTraP2 26.3.1", "known_error": "In our tests on 28 metals, its plasma frequencies missed the measured ones by 13% in the median and were mostly too high, most of all in the magnets Fe and FeSn, at 1.7 and 2.6 times the measured."}, "notes": ["BoltzTraP2 interpolated the bands from 184 irreducible k-points. The sums over the Fermi surface are at 300 K, without spin–orbit coupling. The plasma frequency is Drude's, unscreened. All electrons are taken to have one mean free path λ, which isn't calculated. Correlations that make electrons heavier are left out.", "These are the figures of the magnetic order that is given, and can change much with that order.", "The remaining notes are on the crystal's structure and ground state.", "The magnetic orders were compared without spin–orbit coupling, which is strong on Ta, and can change which is lowest.", "r²SCAN+rVV10 can give a metal moments that are too large, or that the real one lacks, and can choose the wrong order."], "caution": "Some of these results are doubtful; see the notes after them.", "structure": {"cell": {"a": 3.366, "c": 95.038}, "sites": [["Ta", "3a", 0, 0, 0], ["Ta", "3a", 0, 0, 0.1951], ["Ta", "3a", 0, 0, 0.3907], ["Ta", "3a", 0, 0, 0.7928], ["Mo", "3a", 0, 0, 0.5965], ["O", "3a", 0, 0, 0.3433], ["Se", "3a", 0, 0, 0.1083], ["Se", "3a", 0, 0, 0.144], ["Se", "3a", 0, 0, 0.3147], ["Se", "3a", 0, 0, 0.5106], ["Se", "3a", 0, 0, 0.5462], ["Se", "3a", 0, 0, 0.7061], ["Se", "3a", 0, 0, 0.7418], ["Se", "3a", 0, 0, 0.9126], ["Se", "3a", 0, 0, 0.947]], "relaxed_in": "r²SCAN+rVV10", "starting_structure": "a calculated one, made by putting other elements into a structure from the Materials Project or the Crystallography Open Database and relaxing it with the learned potential PET-OMat"}, "values": {"plasma_frequency_eV": 1.88, "rms_fermi_velocity_1e5_m_per_s": 2.52, "resistivity_times_mean_free_path_1e-16_ohm_m2": 42.2, "lowest_plasma_frequency_eV": 0.07, "highest_plasma_frequency_eV": 2.31, "resistivity_times_mean_free_path_along_best_axis_1e-16_ohm_m2": 28.2, "resistivity_times_mean_free_path_along_worst_axis_1e-16_ohm_m2": null, "spin_polarisation_of_current_percent": -25}, "ground_state": {"method": "r²SCAN+rVV10", "program": "dft", "energy_above_hull_meV_per_atom": 105, "magnetic_order": "ferrimagnetic", "kind_of_order_is_decided_in_this_method": false}, "notes_on_the_results": {"notes": ["The plasma frequency is 2.31 eV in the ab plane and 0.07 along c, with a root mean square of 1.88.", "The resistivity times λ is 28.2 × 10⁻¹⁶ Ω m² in the ab plane and 9800 along c, with a harmonic mean of 42.2. A product of over 999 isn't given as a value, since it is only rough, and the k-mesh's noise can make it far too low.", "The mean plasma frequency is 1.16 eV for the majority spin and 1.49 eV for the minority spin, which add in squares. In these sums the two spins have 0.26 and 0.18 states per eV and atom, with root-mean-square velocities of 2.00 and 3.14 × 10⁵ m/s. With one relaxation time, the current's spin polarisation is 25%, in favour of the minority spin.", "A plasma frequency under 0.2 eV may be mostly the k-mesh's noise.", "The remaining notes are on the crystal's structure and ground state.", "The magnetic order is undecided, since the lowest states are too close to rank with confidence.", "The Ta ions lie on a symmetry axis and, by a rough count from the net moment, may have their d level partly filled, and no run started from a Jahn–Teller distortion that alternates from ion to ion. So r²SCAN+rVV10 could have missed a gap that needs such a distortion, or an order of the orbitals or charges."]}, "run_times": {"this_property": ["r²SCAN+rVV10 single point with band energies, 5 runs (15 atoms, 512 k-points, spin-polarised): from 73 s (bands at 33 k-points) to 3.4 min (bands at 320 k-points) on 16 vCPUs (AMD EPYC), summing to 11 min.", "BoltzTraP2, band interpolation and Boltzmann transport, 3 runs (15 atoms, 10 bands): from 4 s (33 irreducible k-points) to 5 s (184 irreducible k-points) on 4 vCPUs (AMD EPYC), summing to 13 s.", "Together these used 3.0 vCPU-hours."]}}